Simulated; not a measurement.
{"formula": "S", "space_group": "P3_121", "property": "orbital make-up of the electronic states", "method": {"name": "r²SCAN+rVV10, with Löwdin's projections of the states", "program": "our DFT code", "known_error": "In our tests on 61 crystals, our DFT code and VASP agreed within 0.05 eV on a centre and 1 point on a share nine times in ten, but another choice of orbitals often changes a share by 10 to 60% of itself, and typically moves a centre by 0.1 eV, or by 0.3 for an early metal's d and 0.7 for a metal's p."}, "notes": ["Our DFT code projects the states on free atoms' orbitals, made orthogonal by Löwdin's method, and our own script averages over energy, so counts and shares are approximate.", "A shell's centre is the mean energy of the middle 80% of its filled states, over all its element's atoms, and its marks are the means around their 10% and 90% points. Its count includes its share of the bonds, so a formally empty shell has one too.", "Energies are from the valence-band top, and states are counted down to −17 eV. A shell may have gaps between its marks, so its centre is a mean and needn't be a level. Weight in a distant band can pull a mark far out, and the centre too.", "The shares of the highest filled and the lowest empty state are means over any states that are degenerate with them. Those within 0.3 eV can differ, since a flatter band nearby can outweigh that state.", "The rest of the states lies in shells that aren't named, such as most elements' outer s, or in no orbital, as between the atoms.", "The remaining notes are on the crystal's structure and ground state.", "Another structure of this formula, a measured one (COD 9011362) in space group Fddd, made of separate S₈ molecules, lies 42 meV per atom below the crystal.", "The gap in r²SCAN+rVV10 is typically 20 to 30% too narrow, by our tests."], "values": {"filled_shells": {"S 3p": {"electrons_per_atom": 4.1, "centre_eV": -3.65, "lower_mark_eV": -9.0, "upper_mark_eV": -0.8}}, "shares_within_0.3_eV_of_the_valence_band_top_percent": {"S 3p": 92, "the rest": 8}, "shares_within_0.3_eV_of_the_conduction_band_bottom_percent": {"S 3p": 76, "the rest": 24}, "shares_of_the_highest_filled_state_percent": {"S 3p": 91, "the rest": 9}, "shares_of_the_lowest_empty_state_percent": {"S 3p": 78, "the rest": 22}}, "structure": {"cell": {"a": 4.414, "c": 4.401}, "sites": [["S", "3a", 0.1914, 0, "1/3"]], "relaxed_in": "r²SCAN+rVV10", "starting_structure": "a calculated one from the Alexandria database"}, "ground_state": {"method": "r²SCAN+rVV10", "program": "our DFT code", "energy_above_hull_meV_per_atom": 42, "magnetic_order": "none"}, "run_times": {"this_property": ["Our DFT code, r²SCAN+rVV10 single point with density of states (3 atoms, 294 k-points, 2,925-point k-mesh for the density of states): 24 s on 4 vCPUs (Intel Xeon)."]}}